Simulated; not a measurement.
{"formula": "LiPbPO4", "space_group": "Pna2_1", "property": "relaxed structure and formation energy", "method": {"name": "r²SCAN", "program": "dft", "known_error": "On oxides and halides in our tests, it missed measured formation enthalpies by 0.07 eV per atom and volumes by 1% on average. Its competing phases and elements may have used any of our builds. Put on one zero, their energies agreed within 0.13 meV per atom in nine of ten, but about one magnetic run in fifty ended in another state."}, "notes": ["A learned potential took the relaxation's first steps, and DFT finished it. No distortion of lower symmetry was looked for, except any that an order of spins or orbitals brings, so the crystal may be unstable against one.", "The values with spin–orbit coupling rest on a further run, with no atom moved. All the others leave it out. In our tests on four compounds of Pb, formation energies lay 0.12 eV per atom below measured enthalpies on average without the coupling, and 0.03 below with it.", "The hull is built from a list of measured and predicted phases of these elements, in the same method. Most of those were relaxed by a learned potential and then loosely by DFT, which in a few left the potential's cell as it was.", "Without spin–orbit coupling, which lowers free atoms of Tl, Pb, Bi and Po, the cohesive energy is too high.", "A label such as Li1 counts that element's sites, in the structure's order.", "The formation energy is relative to bcc Li, fcc Pb, black P (measured enthalpies usually start from red P or else from white P, which lies higher) and O₂ molecules.", "Our list of phases has no other structure of this formula, so none was compared.", "The gap in r²SCAN is typically 20 to 30% too narrow, by our tests.", "With spin–orbit coupling a gap in r²SCAN is usually too narrow, so it needn't be nearer the real one than the gap without."], "caution": "Some of these results are doubtful; see the notes after them.", "values": {"formation_energy_eV_per_atom": -2.271, "energy_above_hull_meV_per_atom": 0, "cohesive_energy_eV_per_atom": 5.01, "band_gap_eV": 3.98, "gap_is_direct": false, "least_direct_gap_eV": 4.29, "density_g_per_cm3": 5.57, "volume_Å3_per_atom": 13.17, "magnetic_order": "none", "formation_energy_with_spin_orbit_eV_per_atom": -2.223, "band_gap_with_spin_orbit_eV": 3.64, "least_direct_gap_with_spin_orbit_eV": 3.95, "dimensions_of_bonding": 3, "is_polar": true, "nearest_neighbours_Å": {"P–O": 1.53, "Li–O": 1.91, "Pb–O": 2.36}, "neighbours": {"Li1 and Li2": "4 O at 1.91 to 1.98 Å [LiO₄ tetrahedron, angles 102 to 127°]", "Pb1": "7 O (3 at 2.36 to 2.44 and 4 at 2.83 to 3.07 Å) [1 more O at 3.30 Å]", "Pb2": "7 O at 2.40 to 2.95 Å [2 more O at 3.43 to 3.50 Å]", "P1 and P2": "4 O at 1.53 to 1.57 Å", "O1 and O7": "1 P at 1.55 to 1.56 Å, 1 Li at 1.94 to 1.97 Å and 2 Pb (1 at 2.36 to 2.51 and 1 at 2.83 to 3.00 Å)", "O2 and O6": "1 P at 1.53 to 1.54 Å, 2 Li at 1.93 to 1.95 Å and 1 Pb at 2.82 to 2.95 Å", "O3": "1 P at 1.57 Å and 2 Pb at 2.40 and 2.44 Å", "O4": "1 P at 1.53 Å, 1 Li at 1.91 Å and 2 Pb at 2.79 and 2.90 Å", "O5": "1 P at 1.54 Å and 2 Pb at 2.39 and 2.70 Å", "O8": "1 P at 1.55 Å, 1 Li at 1.98 Å and 1 Pb at 2.44 Å"}, "shortest_distances_of_other_pairs_Å": {"Li–Li": 3.07, "Pb–P": 3.2, "Li–Pb": 3.26}, "lowest_mixture_of_other_formulas": [{"formula": "Pb3(PO4)2", "space_group": "C2/c", "share_of_atoms": 0.619, "formation_energy_eV_per_atom": -2.068, "structure_is_from": "the Materials Project"}, {"formula": "Li3PO4", "space_group": "Pmn2_1", "share_of_atoms": 0.381, "formation_energy_eV_per_atom": -2.588, "structure_is_from": "the Materials Project"}], "energy_above_that_mixture_meV_per_atom": -6}, "measured": ["Measured at an unlisted temperature: a = 7.969 Å, b = 18.591 Å and c = 4.926 Å (Elammari et al., Journal of Solid State Chemistry 76, 266, 1988; COD 1529900). The relaxed volume is 1.1% larger. In the measured cell, the relaxed fractional coordinates put every atom within 0.04 Å of its measured place.", "Measured: volume 13.30 Å³/atom (296 K, diffraction)."], "structure": {"cell": {"a": 8.004, "b": 18.625, "c": 4.949}, "sites": [["Li", "4a", 0.01, 0.0567, 0.0025], ["Li", "4a", 0.1773, 0.6518, 0.5], ["Pb", "4a", 0.0306, 0.2281, 0.5367], ["Pb", "4a", 0.1752, 0.4463, 0.5552], ["P", "4a", 0.2111, 0.3205, 0.996], ["P", "4a", 0.2332, 0.0712, 0.4996], ["O", "4a", 0.053, 0.3529, 0.8617], ["O", "4a", 0.0845, 0.0328, 0.367], ["O", "4a", 0.1066, 0.5269, 0.9269], ["O", "4a", 0.1365, 0.8656, 0.4184], ["O", "4a", 0.1909, 0.3174, 0.3057], ["O", "4a", 0.2147, 0.0745, 0.8078], ["O", "4a", 0.2302, 0.243, 0.8833], ["O", "4a", 0.248, 0.6478, 0.8824]], "relaxed_in": "r²SCAN", "before_relaxation": {"source": "a measured one from the Crystallography Open Database", "space_group": "Pna2_1", "cell": {"a": 7.969, "b": 18.591, "c": 4.926}, "sites": [["Li", "4a", 0.0094, 0.0575, 0], ["Li", "4a", 0.1787, 0.652, 0.4928], ["Pb", "4a", 0.0299, 0.2282, 0.536], ["Pb", "4a", 0.1742, 0.4461, 0.5555], ["P", "4a", 0.2114, 0.3204, 0.9979], ["P", "4a", 0.2327, 0.0715, 0.5005], ["O", "4a", 0.0553, 0.354, 0.8625], ["O", "4a", 0.0842, 0.0331, 0.3713], ["O", "4a", 0.1035, 0.5264, 0.9211], ["O", "4a", 0.1364, 0.8653, 0.422], ["O", "4a", 0.1907, 0.3175, 0.3055], ["O", "4a", 0.2167, 0.0735, 0.8117], ["O", "4a", 0.2297, 0.2422, 0.8825], ["O", "4a", 0.2474, 0.6482, 0.8857]]}}, "notes_on_the_results": {"notes": ["Through its 4 O, Li1 shares edges with 2 Pb, and corners with 3 Li (Li–O–Li 105 to 113°), 1 Pb and 4 P. Through its 4 O, Li2 shares an edge with 1 Pb, and corners with 1 Li (Li–O–Li 105°), 4 Pb and 4 P. Through its 7 O, Pb1 shares edges with 1 Li, 4 Pb and 2 P, and corners with 3 Li and 3 P. Through its 7 O, Pb2 shares edges with 2 Li, 2 Pb and 2 P, and corners with 2 Li, 2 Pb and 3 P. Through its 4 O, P1 shares edges with 3 Pb, and corners with 3 Li and 3 Pb. Through its 4 O, P2 shares an edge with 1 Pb, and corners with 5 Li and 3 Pb.", "The relaxed crystal is itself among the listed phases, one from the Materials Project, and the Materials Project or the COD lists a sample in its space group.", "No moments survive from a start with parallel spins.", "The band gap is indirect, from the zone-boundary point k = (0.5, 0, 0) to the zone-boundary point k = (0, 0.5, 0.5). The least direct gap lies at the zone-boundary point k = (0, 0.5, 0.5). Here k is in the reciprocal axes of the conventional cell.", "Its band edges weren't searched for again with spin–orbit coupling, so its gap with that may be too wide."]}, "run_times": {"relaxation_and_ground_state": ["The learned potential PET-MAD, first guess at the structure, which DFT may not use (56 atoms): 14 s on 4 vCPUs (Intel Xeon).", "r²SCAN single point, 2 runs (56 atoms): 22 s (18 k-points, spin-polarised) and 31 s (48 k-points) on 16 vCPUs (AMD EPYC).", "r²SCAN single point (56 atoms, 12 k-points): 27 s on 4 vCPUs (AMD EPYC).", "r²SCAN relaxation (56 atoms, 18 k-points, 6 steps): 35 s on 16 vCPUs (AMD EPYC).", "r²SCAN single point with band energies, 5 runs (56 atoms, 18 k-points): from 21 s (bands at 10 k-points) to 41 s (bands at 20 k-points) on 16 vCPUs (AMD EPYC), summing to 2.5 min.", "r²SCAN+SOC single point with band energies (56 atoms, 12 k-points, bands at 14 k-points): 66 s on 16 vCPUs (AMD EPYC).", "Together these used 84 vCPU-minutes."]}}